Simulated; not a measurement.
{"formula": "Ca2Mg3In2", "space_group": "C2/m", "property": "relaxed structure and formation energy", "method": {"name": "r²SCAN", "program": "dft", "known_error": "On alloys and other crystals with few anions or none in our tests, it missed measured formation enthalpies by 0.05 eV per atom and volumes by 1.5% on average. Its competing phases and elements may have used any of our builds. Put on one zero, their energies agreed within 0.13 meV per atom in nine of ten, but about one magnetic run in fifty ended in another state."}, "notes": ["A learned potential took the relaxation's first steps, and DFT finished it. No distortion of lower symmetry was looked for, except any that an order of spins or orbitals brings, so the crystal may be unstable against one.", "The hull is built from a list of measured and predicted phases of these elements, in the same method. Most of those were relaxed by a learned potential and then loosely by DFT, which in a few left the potential's cell as it was.", "The states at the Fermi level are averaged over about 0.1 eV.", "A label such as Mg1 counts that element's sites, in the structure's order.", "The formation energy is relative to fcc Ca, hcp Mg and tetragonal In.", "Our list of phases has no other structure of this formula, so none was compared."], "structure": {"cell": {"a": 11.221, "b": 4.825, "c": 7.358, "beta": 103.65}, "sites": [["Ca", "4i", 0.3821, 0, 0.6426], ["Mg", "2a", 0, 0, 0], ["Mg", "4i", 0.3101, 0, 0.1134], ["In", "4i", 0.1015, 0, 0.6768]], "relaxed_in": "r²SCAN", "before_relaxation": {"source": "a calculated one from the Alexandria database", "space_group": "C2/m", "cell": {"a": 11.291, "b": 4.85, "c": 7.35, "beta": 103.71}, "sites": [["Ca", "4i", 0.3832, 0, 0.6449], ["Mg", "2a", 0, 0, 0], ["Mg", "4i", 0.307, 0, 0.1151], ["In", "4i", 0.1035, 0, 0.6758]]}}, "values": {"formation_energy_eV_per_atom": -0.297, "energy_above_hull_meV_per_atom": 62, "cohesive_energy_eV_per_atom": 2.31, "band_gap_eV": 0.0, "states_at_fermi_level_per_eV_per_atom": 0.39, "unenhanced_sommerfeld_coefficient_mJ_per_K2_per_mol_of_atoms": 0.93, "density_g_per_cm3": 3.28, "volume_Å3_per_atom": 27.65, "magnetic_order": "none", "dimensions_of_bonding": 3, "is_polar": false, "nearest_neighbours_Å": {"Mg–In": 2.87, "Ca–In": 3.22}, "neighbours": {"Ca": "5 In (1 at 3.22, 2 at 3.40 and 2 at 3.41 Å), 7 Mg at 3.50 to 3.94 Å and 3 Ca (1 at 3.75 and 2 at 4.01 Å)", "Mg1": "2 In at 2.87 Å (180° apart), 6 Mg (2 at 3.38 and 4 at 3.45 Å) and 4 Ca at 3.58 Å", "Mg2": "3 In (2 at 2.91 and 1 at 3.50 Å), 5 Mg (2 at 3.06, 1 at 3.38 and 2 at 3.45 Å) and 5 Ca at 3.50 to 3.94 Å", "In": "4 Mg (1 at 2.87, 2 at 2.91 and 1 at 3.50 Å), 1 In at 3.03 Å and 5 Ca (1 at 3.22, 2 at 3.40 and 2 at 3.41 Å)"}, "lowest_mixture_of_other_formulas": [{"formula": "CaMgIn", "space_group": "P-62m", "share_of_atoms": 0.857, "formation_energy_eV_per_atom": -0.419, "structure_is_from": "OQMD"}, {"formula": "Mg", "share_of_atoms": 0.143}], "energy_above_that_mixture_meV_per_atom": 62}, "notes_on_the_results": {"notes": ["No moments survive from a start with parallel spins."]}, "run_times": {"relaxation_and_ground_state": ["The learned potential PET-MAD, first guess at the structure, which DFT may not use (7 atoms): 14 s on 4 vCPUs (AMD EPYC).", "r²SCAN single point, 3 runs (7 atoms): from 11 s (192 k-points, light settings) to 20 s (192 k-points, spin-polarised, light settings) on 4 vCPUs (AMD EPYC), summing to 46 s.", "r²SCAN single point (7 atoms, 480 k-points): 6 s on 16 vCPUs (AMD EPYC).", "r²SCAN relaxation, 2 runs (7 atoms): 11 s (200 k-points, 5 steps) and 13 s (480 k-points, 4 steps) on 16 vCPUs (AMD EPYC).", "r²SCAN single point with band energies (7 atoms, 240 k-points, bands at 388 k-points): 8 s on 16 vCPUs (AMD EPYC).", "Together these used 14 vCPU-minutes."]}}